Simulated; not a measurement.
{"formula": "ScNi4Cd", "space_group": "F-43m", "property": "plasma frequency and Fermi velocity", "method": {"name": "r²SCAN", "program": "The DFT code and BoltzTraP2 26.3.1", "known_error": "In our tests on 28 metals, its plasma frequencies missed the measured ones by 13% in the median and were mostly too high, most of all in the magnets Fe and FeSn, at 1.7 and 2.6 times the measured."}, "notes": ["BoltzTraP2 interpolated the bands from 220 irreducible k-points. The sums over the Fermi surface are at 300 K, without spin–orbit coupling. The plasma frequency is Drude's, unscreened. All electrons are taken to have one mean free path λ, which isn't calculated. Correlations that make electrons heavier are left out."], "values": {"plasma_frequency_eV": 3.85, "rms_fermi_velocity_1e5_m_per_s": 3.52, "resistivity_times_mean_free_path_1e-16_ohm_m2": 12.1}, "structure": {"cell": {"a": 6.815}, "sites": [["Sc", "4a", 0, 0, 0], ["Ni", "16e", 0.6245, 0.6245, 0.6245], ["Cd", "4c", 0.25, 0.25, 0.25]], "relaxed_in": "r²SCAN", "starting_structure": "a calculated one from the Materials Project"}, "ground_state": {"method": "r²SCAN", "program": "dft", "energy_above_hull_meV_per_atom": 0, "magnetic_order": "none"}, "notes_on_the_results": {"notes": ["On their own k-mesh, these sums have 0.60 states per eV and atom at the Fermi level."]}, "run_times": {"this_property": ["r²SCAN single point with band energies, 5 runs (6 atoms, 8×8×8 k-mesh): from 11 s (bands at 45 k-points) to 28 s (bands at 320 k-points) on 4 vCPUs (AMD EPYC), summing to 1.8 min.", "BoltzTraP2, band interpolation and Boltzmann transport, 3 runs (6 atoms, 6 bands): from 4 s (104 irreducible k-points) to 5 s (220 irreducible k-points) on 4 vCPUs (AMD EPYC), summing to 14 s.", "Together these used 8.1 vCPU-minutes."]}}